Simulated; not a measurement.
{"formula": "C9H9N3O4", "space_group": "P-1", "property": "orbital make-up of the electronic states", "method": {"name": "r²SCAN+rVV10, with Löwdin's projections of the states", "program": "our DFT code", "known_error": "In our tests on 61 crystals, our DFT code and VASP agreed within 0.05 eV on a centre and 1 point on a share nine times in ten, but another choice of orbitals often changes a share by 10 to 60% of itself, and typically moves a centre by 0.1 eV, or by 0.3 for an early metal's d and 0.7 for a metal's p."}, "notes": ["Our DFT code projects the states on free atoms' orbitals, made orthogonal by Löwdin's method, and our own script averages over energy, so counts and shares are approximate.", "A shell's centre is the mean energy of the middle 80% of its filled states, over all its element's atoms, and its marks are the means around their 10% and 90% points. Its count includes its share of the bonds, so a formally empty shell has one too.", "What a shell has below the lowest energy that is counted, as in the 2s bands of N, O and F, is left out, so its count can be short.", "Energies are from the valence-band top, and states are counted down to −12 eV. A shell may have gaps between its marks, so its centre is a mean and needn't be a level. Weight in a distant band can pull a mark far out, and the centre too.", "The shares of the highest filled and the lowest empty state are means over any states that are degenerate with them. Those within 0.3 eV can differ, since a flatter band nearby can outweigh that state.", "The rest of the states lies in shells that aren't named, such as most elements' outer s, or in no orbital, as between the atoms.", "The remaining notes are on the crystal's structure and ground state.", "In a crystal of molecules, the gap in r²SCAN+rVV10 was typically 35 to 45% narrower than by G₀W₀ in our tests."], "structure": {"cell": {"a": 6.756, "b": 7.734, "c": 10.129, "alpha": 76.08, "beta": 91.07, "gamma": 68.38}, "sites": [["C", "2i", 0.0032, 0.2459, 0.2722], ["C", "2i", 0.1164, 0.615, 0.6528], ["C", "2i", 0.1195, 0.1994, 0.0618], ["C", "2i", 0.161, 0.6595, 0.5173], ["C", "2i", 0.2646, 0.4819, 0.4918], ["C", "2i", 0.3189, 0.0411, 0.7629], ["C", "2i", 0.3446, 0.4315, 0.3672], ["C", "2i", 0.3688, 0.1365, 0.6337], ["C", "2i", 0.3846, 0.5517, 0.1382], ["H", "2i", 0.0604, 0.0849, 0.0686], ["H", "2i", 0.0945, 0.2886, 0.9574], ["H", "2i", 0.1243, 0.8001, 0.4478], ["H", "2i", 0.2889, 0.1389, 0.1009], ["H", "2i", 0.3068, 0.0962, 0.5505], ["H", "2i", 0.2783, 0.4936, 0.0992], ["H", "2i", 0.3644, 0.6913, 0.0715], ["H", "2i", 0.4502, 0.5506, 0.8495], ["H", "2i", 0.4565, 0.9144, 0.3644], ["O", "2i", -0.0013, 0.3279, 0.1404], ["O", "2i", 0.0974, 0.0748, 0.328], ["O", "2i", 0.3254, 0.5874, 0.2688], ["O", "2i", 0.4167, 0.2675, 0.3555], ["N", "2i", 0.1876, 0.4233, 0.7081], ["N", "2i", 0.2751, 0.3458, 0.6097], ["N", "2i", 0.2886, 0.9538, 0.8641]], "relaxed_in": "r²SCAN+rVV10", "starting_structure": "a measured one from the Crystallography Open Database"}, "values": {"filled_shells": {"C 2p": {"electrons_per_atom": 2.5, "centre_eV": -4.5, "lower_mark_eV": -8.5, "upper_mark_eV": -0.9}, "H 1s": {"electrons_per_atom": 0.7, "centre_eV": -4.52, "lower_mark_eV": -8.7, "upper_mark_eV": -1.4}, "O 2p": {"electrons_per_atom": 4.4, "centre_eV": -2.97, "lower_mark_eV": -6.7, "upper_mark_eV": -0.4}, "N 2p": {"electrons_per_atom": 3.2, "centre_eV": -3.22, "lower_mark_eV": -8.1, "upper_mark_eV": -0.6}}, "shares_within_0.3_eV_of_the_valence_band_top_percent": {"C 2p": 37, "O 2p": 36, "N 2p": 23, "H 1s": 2, "the rest": 2}, "shares_within_0.3_eV_of_the_conduction_band_bottom_percent": {"C 2p": 39, "N 2p": 36, "O 2p": 19, "H 1s": 2, "the rest": 3}, "shares_of_the_highest_filled_state_percent": {"C 2p": 44, "N 2p": 34, "O 2p": 18, "H 1s": 4, "the rest": 1}, "shares_of_the_lowest_empty_state_percent": {"C 2p": 42, "N 2p": 34, "O 2p": 18, "H 1s": 2, "the rest": 4}}, "ground_state": {"method": "r²SCAN+rVV10", "program": "our DFT code", "energy_above_hull_meV_per_atom": 303, "magnetic_order": "none"}, "notes_on_the_results": {"notes": ["The remaining notes are on the crystal's structure and ground state.", "Its volume ends 9% smaller and its cell's c ends 9% shorter than in the measured structure from which it began. The calculation leaves out thermal and zero-point expansion."]}, "run_times": {"this_property": ["Our DFT code, r²SCAN+rVV10 single point with density of states (50 atoms, 48 k-points, 432-point k-mesh for the density of states): 81 s on 16 vCPUs (AMD EPYC)."]}}